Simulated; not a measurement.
{"formula": "C15H10KNO5", "space_group": "P2_1", "property": "refractive index and optical absorption", "method": {"name": "r²SCAN+rVV10 by independent particles, moved to HSE06's gap, without excitons, local fields, phonons or spin–orbit coupling", "program": "dft", "known_error": "In our tests on 54 crystals with direct gaps over 1.2 eV, it missed the refractive index measured below the gap by 3% on average, while Abbe numbers were about a quarter too high, and absorption near the edge was often only half the measured."}, "notes": ["Local fields would lower the index and the absorption most for light polarised perpendicular to its layers. In our tests on four layered semiconductors, that index less the one within the layers was 0.2 to 0.6 too high, so a large birefringence may be half the real one, and a small one many times too small or of the wrong sign.", "The onsets share the error of HSE06's gap. In our tests on 150 semiconductors to which it gave 1 to 4 eV, HSE06 missed the measured gap by 0.3 eV on average, and was up to about 1 eV too narrow in ionic ones.", "Coordinates of k are in the reciprocal axes of the conventional cell.", "The remaining notes are on the crystal's structure and ground state.", "The gap in r²SCAN+rVV10 is typically 20 to 30% too narrow, by our tests."], "structure": {"cell": {"a": 8.67, "b": 6.501, "c": 11.092, "beta": 99.76}, "sites": [["K", "2a", 0.0807, -0.006, 0.1136], ["C", "2a", 0.0626, 0.4872, 0.3282], ["C", "2a", 0.0664, 0.4833, 0.455], ["C", "2a", 0.2001, 0.484, 0.2814], ["C", "2a", 0.2078, 0.4695, 0.6672], ["C", "2a", 0.2072, 0.4781, 0.5349], ["C", "2a", 0.2588, 0.2749, 0.9089], ["C", "2a", 0.3373, 0.6584, 0.9416], ["C", "2a", 0.346, 0.4805, 0.3605], ["C", "2a", 0.349, 0.4788, 0.489], ["C", "2a", 0.3577, 0.4567, 0.8765], ["C", "2a", 0.3681, 0.9771, 0.4764], ["C", "2a", 0.3705, 0.9795, 0.6031], ["C", "2a", 0.4934, 0.4773, 0.5696], ["C", "2a", 0.4897, 0.4813, 0.3169], ["C", "2a", 0.4968, 0.4753, 0.7023], ["O", "2a", 0.0873, 0.4568, 0.7103], ["O", "2a", 0.1808, 0.3001, 0.9928], ["O", "2a", 0.1872, 0.7495, 0.9168], ["O", "2a", 0.2729, 0.1104, 0.8517], ["O", "2a", 0.3803, 0.9735, 0.2243], ["N", "2a", 0.3531, 0.4741, 0.7438], ["H", "2a", 0.0406, 0.9842, 0.5068], ["H", "2a", 0.0488, 0.995, 0.7329], ["H", "2a", 0.1984, 0.482, 0.1831], ["H", "2a", 0.2064, 0.8934, 0.8917], ["H", "2a", 0.2581, 0.9757, 0.4129], ["H", "2a", 0.2628, 0.9833, 0.6401], ["H", "2a", 0.3688, 0.6252, 0.0397], ["H", "2a", 0.4244, 0.7666, 0.9177], ["H", "2a", 0.4787, 0.4126, 0.9111], ["H", "2a", 0.4902, 0.487, 0.2193]], "relaxed_in": "r²SCAN+rVV10", "starting_structure": "a measured one from the Crystallography Open Database"}, "values": {"refractive_index_at_long_wavelengths": 1.85, "electronic_permittivity": 3.44, "refractive_index_at_589_nm": 1.95, "refractive_index_at_589_nm_by_polarisation": {"along b": 1.58, "at 50° from c": 2.08, "at 40° from a": 2.13}, "birefringence_at_long_wavelengths": 0.452, "birefringence_at_589_nm": 0.555, "abbe_number": 10, "onset_of_direct_absorption_at_1_per_μm_eV": 2.97, "onset_above_band_gap_eV": 0.04, "onset_of_direct_absorption_at_10_per_μm_eV": 3.38, "direct_absorption_at_589_nm_per_μm": 0, "efficiency_of_an_ideal_solar_cell_0.5_μm_thick_by_direct_absorption_percent": 4.7}, "ground_state": {"method": "r²SCAN+rVV10", "program": "dft", "energy_above_hull_meV_per_atom": 175, "magnetic_order": "none"}, "notes_on_the_results": {"notes": ["Every transition is moved up by 0.78 eV, which makes the least direct gap 2.97 eV, as in HSE06. The band gap in HSE06 is 2.93 eV, and without phonons nothing is absorbed between the two.", "The transition across r²SCAN+rVV10's least direct gap, at the zone-boundary point k = (0, 0, 0.5), is weak: its Kane energy 2|p|²/m is 0.17 eV, as a mean over polarisations. The first transition at that point whose mean Kane energy is 1 eV or more lies 1.31 eV higher.", "Some polarisation reaches 1 per μm at 2.97 eV, and at 3.58 eV all of them do, a spread of 0.60 eV. The first polarisation lies at 8° from c and the last along b, 90° apart.", "Up to 10 eV, the mean ε₂, smoothed by 0.1 eV, has 5 peaks, of which the lowest in energy and the most prominent are 3.2 at 3.6 eV, 3.0 at 5.4 eV, 3.3 at 6.8 eV and 2.4 at 7.6 eV.", "Sunlight (AM1.5G) offers 2.3 mA/cm² above the band gap of 2.93 eV, of which a film 500 nm thick on a mirror, with no reflection at its front, absorbs 1.9. With only the radiative loss of a perfect absorber with that gap, a film's efficiency would be 4.7%."]}, "run_times": {"this_property": ["HSE06 single point with band energies (64 atoms, 18 k-points, bands at 7 k-points): 87 s on 32 vCPUs (AMD EPYC).", "r²SCAN+rVV10 single point with independent-particle optics, 2 runs (64 atoms, 36 k-points): 54 s (1 k-point for the optics, 82 empty bands) and 19 min (152 empty bands, k·p interpolation between the k-points) on 16 vCPUs (AMD EPYC).", "Together these used 6.0 vCPU-hours."]}}